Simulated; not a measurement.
{"material": "amorphous As₁₆Ge₁₁Te₇₃", "nominal_atomic_percent": {"As": 16.0, "Ge": 11.0, "Te": 73.0}, "how_its_cells_were_made": "A learned potential (a NEP) cooled 6 melts of about 100 atoms (starting temperature 1200 K) at 0.7 K/ps, under 0.3 GPa, and another, PET-MAD, annealed them. VASP, in r²SCAN+rVV10 without spin, then relaxed each glass's atoms and volume at 0 K. The melts were cooled under a load, which was chosen to bring six trial glasses near their measured densities. So fast a quench leaves more disorder than a real glass has, and the composition may really crystallise or unmix.", "cell": "Number 3 of 6. One cell's values scatter about the glass's.", "atoms_in_the_cell": {"As": 16, "Ge": 11, "Te": 73}, "structure": {"method": "A learned potential's quench, last relaxed in r²SCAN+rVV10 by our DFT code.", "cubic_cell_side_angstrom": 15.002, "positions_angstrom": {"As": [[6.88, 1.84, 10.39], [1.0, 9.66, 6.75], [4.91, 14.46, 1.05], [12.13, 0.54, 4.34], [14.59, 2.82, 5.47], [12.33, 2.99, 4.47], [8.34, 12.96, 2.33], [4.89, 12.45, 14.56], [2.34, 14.34, 1.31], [1.11, 5.47, 13.06], [8.3, 10.97, 0.84], [0.51, 8.87, 3.1], [9.42, 4.11, 1.68], [7.95, 13.46, 13.14], [12.9, 5.37, 9.79], [12.82, 8.45, 12.73]], "Ge": [[7.09, 7.33, 10.03], [14.55, 2.23, 10.69], [1.71, 7.89, 1.14], [10.82, 3.26, 11.33], [8.86, 9.44, 2.73], [6.96, 8.6, 5.59], [14.38, 6.64, 6.25], [6.24, 14.97, 12.04], [5.29, 11.0, 6.48], [4.99, 13.96, 8.6], [2.27, 4.73, 3.25]], "Te": [[9.25, 2.39, 6.9], [13.59, 14.21, 0.75], [10.19, 14.73, 12.6], [1.97, 2.95, 1.4], [0.61, 11.22, 10.93], [10.29, 9.2, 13.15], [1.31, 7.92, 12.06], [7.17, 12.93, 7.51], [4.62, 7.84, 10.76], [11.63, 1.16, 0.9], [10.71, 11.48, 14.79], [11.09, 8.09, 2.49], [12.88, 8.02, 10.12], [14.76, 12.55, 4.17], [3.27, 3.68, 5.43], [4.68, 13.11, 11.01], [8.12, 11.94, 10.3], [6.28, 2.3, 2.62], [11.17, 13.0, 6.89], [14.9, 6.27, 0.26], [8.98, 2.23, 12.9], [2.16, 12.5, 14.41], [6.14, 14.81, 5.25], [3.58, 4.96, 13.86], [8.39, 6.36, 12.13], [6.02, 9.76, 12.37], [0.08, 14.6, 13.36], [14.83, 5.73, 3.76], [2.88, 9.05, 14.07], [8.96, 7.1, 6.66], [13.72, 10.95, 12.91], [3.05, 0.86, 4.69], [6.29, 4.26, 4.56], [12.42, 5.25, 7.15], [9.12, 4.77, 4.22], [3.75, 6.48, 2.05], [6.72, 5.43, 8.11], [6.98, 4.23, 0.73], [11.49, 12.02, 4.29], [13.72, 0.52, 6.47], [9.79, 4.94, 9.66], [14.59, 11.04, 1.86], [9.06, 10.67, 5.04], [8.6, 9.02, 8.72], [14.42, 13.09, 9.3], [1.36, 7.25, 7.81], [5.0, 10.49, 1.29], [12.16, 1.56, 9.88], [4.01, 5.03, 9.36], [10.84, 12.52, 10.24], [14.32, 2.47, 13.33], [4.79, 1.16, 13.88], [10.26, 6.4, 0.53], [7.85, 14.77, 0.53], [13.0, 3.32, 1.96], [0.46, 4.45, 9.7], [6.82, 7.9, 3.02], [3.12, 12.74, 7.19], [13.57, 9.07, 5.72], [2.6, 9.37, 4.62], [12.39, 4.63, 12.91], [3.89, 3.31, 11.58], [9.58, 0.38, 5.02], [4.95, 6.99, 6.57], [12.11, 10.77, 8.36], [2.52, 12.94, 3.49], [8.95, 0.72, 9.15], [0.56, 1.46, 3.35], [6.86, 7.82, 14.14], [3.72, 10.36, 8.65], [5.84, 12.65, 3.4], [4.95, 1.53, 8.51], [1.15, 0.27, 10.07]]}}, "density": {"method": "The volume that VASP's r²SCAN+rVV10 gave after the learned potential's quench.", "known_error": "It was about 4% under the measured density in 32 chalcogenide glasses and films.", "g_per_cm3": 5.56}, "thermal_conductivity": {"method": "Calculated by the harmonic theory of Allen and Feldman, in r²SCAN+rVV10 without spin, by our plane-wave PAW DFT code. That relaxed the cell's atoms again at its volume, to 0.003 eV/Å, and found its force constants by perturbation theory, at 300 eV and Γ. They were interpolated to 4×4×4 wavevectors. The long-ranged forces of the Born charges are left out in this cell, where the filled and empty levels at that k-point, which may be a defect's, lie within 0.5 eV, and the levels there are smeared by 0.05 eV. A mode's diffusivity sums its couplings to the others by the heat flux, and we gave that sum's delta function a Gaussian's standard deviation of 0.27 meV, which is four spacings of the lower half of the modes. The modes have Bose–Einstein statistics, and the structure is frozen at every temperature. Anharmonicity, the long free paths of sound waves, any electrons' heat and a film's interfaces are left out.", "known_error": "It usually reads low, and it failed its check on changes. For about 35 chalcogenide glasses and films at room temperature, it gave a median of about 0.75 of the measured value, and 0.6 to 1.15 for eight in ten. Most bulk selenides read about 0.7, as did Ge₂Sb₂Te₅, the best-measured film, while one laboratory's films and two Te-rich glasses mostly read high. It followed the changes among bulk Ge–Ga–Se glasses, but among like tellurides it did worse than assuming none. Other temperatures are unchecked, and many such glasses soften or crystallise below 600 K.", "at_300_k_w_per_m_k": 0.131, "along_x_y_and_z_at_300_k_w_per_m_k": [0.121, 0.139, 0.134], "by_temperature_w_per_m_k": {"100 K": 0.124, "150 K": 0.128, "200 K": 0.13, "250 K": 0.131, "300 K": 0.131, "400 K": 0.131, "500 K": 0.132, "600 K": 0.132}}, "run_times": ["r²SCAN+rVV10 relaxation, perturbation theory and Allen–Feldman sums in our DFT code (100 atoms): 3,286 s on 16 vCPUs (AMD EPYC)."]}